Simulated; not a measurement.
{"formula": "Y4PtTeSe2", "space_group": "P2/m", "property": "band gap", "method": {"name": "HSE06, without phonons or spin–orbit coupling", "program": "dft", "known_error": "In our tests HSE06 closed several narrow gaps, of up to 0.3 eV, and an optical one of 0.75 eV. A zero can also be false where the real crystal has a lower symmetry."}, "notes": ["The calculation keeps the crystal's symmetry, so it could miss a gap that needs orbitals or charges to order, or atoms to pair."], "values": {"band_gap_eV": 0.0, "band_gap_with_spin_orbit_eV": null}, "structure": {"cell": {"a": 7.259, "b": 4.069, "c": 7.291, "beta": 108.88}, "sites": [["Y", "2m", 0.2571, 0, 0.7707], ["Y", "2n", 0.2348, 0.5, 0.2233], ["Pt", "1a", 0, 0, 0], ["Te", "1f", 0, 0.5, 0.5], ["Se", "1e", 0.5, 0.5, 0], ["Se", "1g", 0.5, 0, 0.5]], "relaxed_in": "r²SCAN+rVV10", "starting_structure": "a calculated one from the Alexandria database"}, "ground_state": {"method": "r²SCAN+rVV10", "program": "dft", "energy_above_hull_meV_per_atom": 68, "band_gap_eV": 0.0, "band_gap_with_spin_orbit_eV": 0.0, "magnetic_order": "none"}, "notes_on_the_results": {"notes": ["HSE06 with spin–orbit coupling wasn't run, since so plain a metal would have no gap with it either."]}, "run_times": {"this_property": ["HSE06 single point with band energies (8 atoms, 80 k-points, bands at 11 k-points): 30 s on 16 vCPUs (AMD EPYC).", "HSE06 single point (8 atoms, 80 k-points): 21 s on 16 vCPUs (AMD EPYC).", "Together these used 14 vCPU-minutes."]}}